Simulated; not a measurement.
{"series": "Cl in place of Te at the dislocations of ZnTe", "what_changes": "the dislocation", "about": "These values are gathered from the members' own records, and the series may have further members that aren't given here. A pair of members is compared in the methods that have both. The methods disagree on it if two put it in opposite orders, each by more than any stated margin, and it's otherwise too close to tell if one is within that margin. Signs are counted likewise. A percentage is null where the mean size is within the margin. Agreement between methods doesn't show that they're right.", "quantities": [{"quantity": "the binding energy at the best place found, with the Fermi level at mid-gap unless a note says otherwise, in eV (positive for attraction)", "methods_and_checks": ["Plane-wave PAW DFT, on periodic arrays of dislocations 1 to 4 nm apart. r²SCAN relaxed the structures, and the other methods are single points. This kind of calculation missed its small check against measurements. In Si, r²SCAN binds neutral O 44% and neutral B 90% more strongly than measured, and neutral Au 53% more weakly, though measurements average over sites. A weaker check of sites, mostly against images of nitride alloys, passed with 9 of 10: in eight cases in GaN, AlN and diamond (four from one experiment) r²SCAN puts the solute on the observed side of the core, as its size alone would, and in GaN it picks the dislocation that gathers more Al, but not the one that gathers more Mg. Binding energies in other hosts, and the charge levels, are unchecked."], "members": [{"member": "30° Shockley partial (Te core)", "note": "Its charge is +1 at the core and +1 in the perfect crystal. Its record lists doubts.", "r²SCAN": 1.32, "HSE06": 1.35, "dielectric-dependent r²SCAN hybrid": 1.38}, {"member": "30° Shockley partial (Zn core)", "note": "Its charge is −1 at the core and +1 in the perfect crystal. Its record lists doubts.", "r²SCAN": 0.46, "HSE06": 0.22, "dielectric-dependent r²SCAN hybrid": 0.39}, {"member": "perfect screw dislocation (glide set)", "note": "Its charge is +1 at the core and +1 in the perfect crystal.", "r²SCAN": 0.92, "HSE06": 0.92, "dielectric-dependent r²SCAN hybrid": 0.94}], "agreement": {"margin": 0.03, "all methods": {"on_each_member's_sign": {"agree": 3, "disagree": 0}, "on_each_pair's_order": {"agree": 3, "disagree": 0}}, "HSE06 against r²SCAN": {"on_each_member's_sign": {"agree": 3, "disagree": 0}, "on_each_pair's_order": {"agree": 3, "disagree": 0}, "mean_difference": -0.07, "mean_absolute_difference_as_percent_of_the_mean_size": 10.0, "mean_absolute_difference_in_changes_between_members_as_percent_of_their_mean_size": 31.4}, "dielectric-dependent r²SCAN hybrid against r²SCAN": {"on_each_member's_sign": {"agree": 3, "disagree": 0}, "on_each_pair's_order": {"agree": 3, "disagree": 0}, "mean_difference": 0.00333, "mean_absolute_difference_as_percent_of_the_mean_size": 5.6, "mean_absolute_difference_in_changes_between_members_as_percent_of_their_mean_size": 15.1}}}]}